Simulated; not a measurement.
{"material": "amorphous Mg₀.₉Ge₀.₁O₁.₁ on 4H-SiC", "family": "amorphous insulators on GaN and silicon carbide", "design": {"channel": "4H-SiC", "host": "Mg", "guest": "Ge", "share": 0.1, "nitrogen": 0}, "what": "one cell of amorphous Mg₀.₉Ge₀.₁O₁.₁", "formula": "Mg55Ge6O67", "method": "Quenched from the melt with the learned potential PET-MAD, which also gave the vibrations, and relaxed with its cell in r²SCAN (our DFT code). The gap with vibrations is from one snapshot, so its difference from the gap at rest is noisy. A gap is at Γ. It passes over one filled level for every 20 anions, and up to as many empty ones that are spread over fewer than ten atoms. The optical permittivity is from r²SCAN in VASP.", "check_against_measurements": {"summary": "Barriers for holes were compared with 18 photoemission values from three groups, mostly of simple oxides on GaN. A change of insulator within one group's values was 0.63 eV off, against 1.03 eV for predicting no change, but among the metal oxides alone it was hardly better than predicting no change. Barriers for electrons failed the same check (1.6 eV off, no better than no change), and oxynitrides, the interface's own dipole and the other properties are unchecked.", "properties": {"barrier for holes": {"bar": "missed, with an error in a change of 0.63 eV, where 0.5 was allowed and predicting no change gives 1.03", "least_change_taken_as_resolved": "0.65 eV"}}, "failed": {"barrier for electrons": "an error in a change of 1.63 eV, against a bar of 0.50 and 1.60 for predicting no change"}}, "known_limit": "Against 12 measured cases on GaN and SiC, ten of this method's conduction edges were within about 0.8 eV, as often high as low. MgO's was about 3 eV too low, and that of an oxide of Al and Ti 1.5 eV too high. So a change in the barrier for electrons between insulators was no better than predicting none.", "caveats": ["By our own rule, a cell is partly crystallised if its cations' strongest Bragg peak is over half a perfect crystal's. Glassy ones have 0.15 to 0.4 of it, and some lie between.", "The hybrid's gaps of these glasses can miss those of real films by about 2 eV either way. Silica's is 9.9 eV against a measured 8.9 (Afanas'ev and Stesmans, 2000), and MgO's barriers on GaN are 2.3 eV for holes and 0.1 for electrons, against a measured 1.2 and 2.8 (Supardan and colleagues, 2019)."], "quench_ps": 13.8, "partly_crystallised": false, "density_g_cm3": 3.029, "optical_permittivity_zz": 2.83, "gap_ev": {"r2scan": 3.296, "hse06": 4.318, "dielectric_dependent_pbe0": 6.049, "dielectric_dependent_pbe0_with_vibrations": 5.724}, "cations": {"Ge": {"anions_around": 4.167, "median_bond_angstrom": 1.767}, "Mg": {"anions_around": 4.509, "median_bond_angstrom": 2.005}}, "largest_force_left_ev_angstrom": 0.022, "structure_from_learned_potential": {"lattice_angstrom": [[11.587, 0.0, 0.0], [0.0, 11.587, 0.0], [0.0, 0.0, 11.587]], "sites_fractional": [["O", 0.1058, 0.9917, 0.3046], ["O", 0.3346, 0.8242, 0.9203], ["O", 0.8286, 0.6318, 0.3601], ["O", 0.9994, 0.0687, 0.8046], ["Mg", 0.5562, 0.0753, 0.8869], ["O", 0.5847, 0.2088, 0.7822], ["Mg", 0.4759, 0.5745, 0.2616], ["Mg", 0.3246, 0.6648, 0.0193], ["Mg", 0.7814, 0.0181, 0.2965], ["O", 0.8803, 0.6855, 0.6024], ["Mg", 0.0506, 0.8574, 0.402], ["O", 0.6239, 0.715, 0.7526], ["Mg", 0.5392, 0.209, 0.6132], ["Ge", 0.884, 0.5822, 0.4942], ["O", 0.3172, 0.4326, 0.7583], ["Mg", 0.9791, 0.2352, 0.6084], ["O", 0.031, 0.9225, 0.0311], ["O", 0.383, 0.4071, 0.3059], ["O", 0.2618, 0.7687, 0.1431], ["Mg", 0.8564, 0.7785, 0.275], ["O", 0.0237, 0.7463, 0.2614], ["Mg", 0.0714, 0.6933, 0.599], ["O", 0.5005, 0.2459, 0.2208], ["Mg", 0.5909, 0.2685, 0.0741], ["O", 0.3911, 0.5415, 0.1138], ["Mg", 0.0238, 0.2455, 0.8745], ["Ge", 0.3349, 0.5827, 0.7773], ["Mg", 0.084, 0.9865, 0.669], ["Mg", 0.8593, 0.8986, 0.0162], ["O", 0.4388, 0.5772, 0.632], ["O", 0.5385, 0.8313, 0.0421], ["Mg", 0.2755, 0.0098, 0.2991], ["Mg", 0.8681, 0.381, 0.9832], ["O", 0.8162, 0.162, 0.3847], ["O", 0.2359, 0.4527, 0.5331], ["Mg", 0.1579, 0.432, 0.6833], ["O", 0.0616, 0.5677, 0.7253], ["Ge", 0.0836, 0.0058, 0.9143], ["Mg", 0.6578, 0.9421, 0.0994], ["O", 0.8587, 0.8982, 0.3958], ["O", 0.11, 0.1205, 0.578], ["O", 0.3785, 0.2401, 0.6517], ["O", 0.8462, 0.4498, 0.5532], ["Mg", 0.5402, 0.3529, 0.3532], ["O", 0.0399, 0.3776, 0.9883], ["Mg", 0.734, 0.2845, 0.7768], ["Mg", 0.6406, 0.7131, 0.1126], ["O", 0.6071, 0.1025, 0.0501], ["O", 0.5766, 0.7138, 0.2746], ["Mg", 0.8636, 0.8494, 0.5621], ["O", 0.7602, 0.9916, 0.9124], ["Mg", 0.1084, 0.4292, 0.4255], ["O", 0.0169, 0.2865, 0.4471], ["Mg", 0.3772, 0.8827, 0.0774], ["O", 0.7799, 0.951, 0.6643], ["Mg", 0.7508, 0.4579, 0.1803], ["Mg", 0.0739, 0.5292, 0.8997], ["Mg", 0.7533, 0.0867, 0.5432], ["O", 0.2654, 0.6958, 0.6918], ["O", 0.1653, 0.9258, 0.8143], ["O", 0.8707, 0.5764, 0.1262], ["O", 0.0304, 0.5751, 0.4562], ["O", 0.3789, 0.1116, 0.8955], ["O", 0.2735, 0.1466, 0.3995], ["Mg", 0.2703, 0.7625, 0.314], ["Mg", 0.6664, 0.6133, 0.3696], ["O", 0.6553, 0.5758, 0.0126], ["O", 0.3673, 0.8912, 0.3666], ["Mg", 0.0956, 0.7812, 0.1158], ["Mg", 0.7802, 0.1461, 0.0257], ["O", 0.2591, 0.2746, 0.1388], ["O", 0.6186, 0.481, 0.2807], ["O", 0.3551, 0.033, 0.1514], ["Mg", 0.2694, 0.5173, 0.2541], ["Mg", 0.5323, 0.8576, 0.3553], ["Mg", 0.4995, 0.7844, 0.8804], ["Mg", 0.2838, 0.1296, 0.5726], ["Mg", 0.1006, 0.3342, 0.1411], ["Mg", 0.5119, 0.0839, 0.1978], ["O", 0.8727, 0.4073, 0.2905], ["O", 0.2287, 0.6005, 0.898], ["O", 0.0374, 0.6839, 0.9869], ["O", 0.7477, 0.3188, 0.0838], ["Mg", 0.5189, 0.9583, 0.6296], ["O", 0.6176, 0.9759, 0.2653], ["O", 0.6493, 0.6046, 0.5324], ["Ge", 0.9107, 0.2709, 0.3345], ["Mg", 0.6795, 0.4465, 0.5883], ["O", 0.4742, 0.3447, 0.9799], ["Mg", 0.7119, 0.5905, 0.8474], ["Mg", 0.1926, 0.7584, 0.8383], ["O", 0.8816, 0.5294, 0.8928], ["O", 0.8194, 0.1936, 0.6543], ["Mg", 0.291, 0.6138, 0.5124], ["Mg", 0.3444, 0.967, 0.8095], ["O", 0.5345, 0.9308, 0.7969], ["O", 0.8096, 0.7507, 0.9132], ["O", 0.589, 0.0728, 0.5362], ["O", 0.5035, 0.8044, 0.5468], ["O", 0.8484, 0.039, 0.138], ["O", 0.0276, 0.3375, 0.7313], ["O", 0.7737, 0.8157, 0.1356], ["O", 0.1968, 0.7568, 0.4712], ["O", 0.1159, 0.4636, 0.2554], ["Mg", 0.2919, 0.1438, 0.0368], ["Ge", 0.5542, 0.6797, 0.6199], ["Ge", 0.8886, 0.6471, 0.9933], ["O", 0.5527, 0.3549, 0.5241], ["Mg", 0.0156, 0.0541, 0.1686], ["O", 0.0298, 0.8628, 0.5783], ["Mg", 0.4199, 0.2679, 0.8227], ["O", 0.0143, 0.2121, 0.2345], ["O", 0.3465, 0.6248, 0.3539], ["O", 0.4481, 0.6189, 0.8744], ["O", 0.1251, 0.1291, 0.99], ["O", 0.8495, 0.232, 0.8936], ["Mg", 0.909, 0.4795, 0.7196], ["Mg", 0.7131, 0.8667, 0.7972], ["O", 0.7238, 0.4493, 0.7512], ["Mg", 0.3911, 0.3987, 0.5914], ["Mg", 0.3322, 0.2513, 0.2911], ["Mg", 0.833, 0.0747, 0.7792], ["Mg", 0.5092, 0.5075, 0.9819], ["Mg", 0.9801, 0.5696, 0.268], ["Mg", 0.3935, 0.3707, 0.1261], ["Mg", 0.1029, 0.1364, 0.4064], ["Mg", 0.3238, 0.8531, 0.5306], ["O", 0.3409, 0.9796, 0.6373]]}, "structure_after_r2scan": {"lattice_angstrom": [[11.851, -0.111, -0.115], [-0.111, 11.712, 0.225], [-0.115, 0.225, 11.242]], "sites_fractional": [["O", 0.1079, 0.992, 0.3053], ["O", 0.3384, 0.8261, 0.9153], ["O", 0.8248, 0.6268, 0.3498], ["O", 0.9926, 0.0619, 0.8037], ["Mg", 0.5634, 0.0706, 0.8878], ["O", 0.5875, 0.212, 0.7889], ["Mg", 0.4738, 0.5709, 0.2688], ["Mg", 0.3282, 0.6677, 0.0213], ["Mg", 0.7832, 0.0088, 0.2997], ["O", 0.8861, 0.6814, 0.5959], ["Mg", 0.0512, 0.8537, 0.3982], ["O", 0.6239, 0.7157, 0.7553], ["Mg", 0.5363, 0.2137, 0.6184], ["Ge", 0.8834, 0.5794, 0.4881], ["O", 0.3149, 0.4368, 0.7609], ["Mg", 0.9785, 0.2279, 0.6117], ["O", 0.0249, 0.9252, 0.0355], ["O", 0.3878, 0.4027, 0.3138], ["O", 0.2609, 0.7721, 0.138], ["Mg", 0.8612, 0.775, 0.2691], ["O", 0.0227, 0.7445, 0.2549], ["Mg", 0.0697, 0.6895, 0.5959], ["O", 0.5011, 0.2442, 0.2254], ["Mg", 0.5898, 0.2699, 0.0737], ["O", 0.393, 0.5409, 0.1154], ["Mg", 0.0228, 0.2469, 0.8804], ["Ge", 0.3339, 0.5852, 0.7784], ["Mg", 0.0785, 0.9836, 0.6702], ["Mg", 0.8529, 0.9031, 0.0156], ["O", 0.4361, 0.5803, 0.632], ["O", 0.536, 0.8349, 0.043], ["Mg", 0.2748, 0.0077, 0.3034], ["Mg", 0.8721, 0.3841, 0.9861], ["O", 0.8169, 0.1563, 0.3814], ["O", 0.2318, 0.4515, 0.5303], ["Mg", 0.1589, 0.4281, 0.686], ["O", 0.0665, 0.5618, 0.7216], ["Ge", 0.0826, 0.0065, 0.9157], ["Mg", 0.6556, 0.9427, 0.1019], ["O", 0.8698, 0.8897, 0.3901], ["O", 0.1102, 0.1202, 0.5817], ["O", 0.3779, 0.2422, 0.6545], ["O", 0.8387, 0.4506, 0.5527], ["Mg", 0.5447, 0.3517, 0.3557], ["O", 0.0409, 0.3806, 0.9878], ["Mg", 0.7372, 0.283, 0.7803], ["Mg", 0.6366, 0.7152, 0.1136], ["O", 0.6093, 0.1055, 0.0564], ["O", 0.5696, 0.711, 0.2766], ["Mg", 0.8691, 0.8478, 0.5628], ["O", 0.7466, 0.9928, 0.9112], ["Mg", 0.1013, 0.4254, 0.4265], ["O", 0.0132, 0.2823, 0.4464], ["Mg", 0.3785, 0.887, 0.076], ["O", 0.7848, 0.952, 0.6573], ["Mg", 0.7474, 0.467, 0.1722], ["Mg", 0.0794, 0.5326, 0.9], ["Mg", 0.7457, 0.0937, 0.5439], ["O", 0.2688, 0.7006, 0.6868], ["O", 0.1658, 0.9305, 0.8198], ["O", 0.8786, 0.5792, 0.1172], ["O", 0.0249, 0.5677, 0.4492], ["O", 0.384, 0.1089, 0.8999], ["O", 0.2711, 0.1429, 0.4016], ["Mg", 0.27, 0.7591, 0.3121], ["Mg", 0.6666, 0.6134, 0.3681], ["O", 0.6558, 0.5786, 0.0168], ["O", 0.364, 0.8857, 0.3692], ["Mg", 0.0983, 0.7834, 0.1104], ["Mg", 0.7772, 0.1527, 0.0334], ["O", 0.2616, 0.2741, 0.1395], ["O", 0.6189, 0.482, 0.2795], ["O", 0.3592, 0.0329, 0.1553], ["Mg", 0.2718, 0.5081, 0.2633], ["Mg", 0.525, 0.8487, 0.3573], ["Mg", 0.4978, 0.7883, 0.8777], ["Mg", 0.2811, 0.1302, 0.578], ["Mg", 0.1061, 0.3324, 0.1424], ["Mg", 0.5153, 0.0826, 0.2066], ["O", 0.8738, 0.403, 0.2801], ["O", 0.2313, 0.6031, 0.899], ["O", 0.0461, 0.6904, 0.9749], ["O", 0.7434, 0.3246, 0.0795], ["Mg", 0.5095, 0.9621, 0.6197], ["O", 0.6183, 0.9699, 0.2737], ["O", 0.6459, 0.6088, 0.5352], ["Ge", 0.9093, 0.2673, 0.3289], ["Mg", 0.6772, 0.4511, 0.5928], ["O", 0.4746, 0.3503, 0.9798], ["Mg", 0.715, 0.5886, 0.8482], ["Mg", 0.1966, 0.7622, 0.8366], ["O", 0.8858, 0.5354, 0.8863], ["O", 0.8177, 0.1952, 0.6562], ["Mg", 0.2852, 0.6123, 0.5147], ["Mg", 0.346, 0.971, 0.8102], ["O", 0.5353, 0.9333, 0.7909], ["O", 0.8201, 0.7601, 0.9073], ["O", 0.5844, 0.0848, 0.5374], ["O", 0.5032, 0.8066, 0.5465], ["O", 0.8478, 0.0374, 0.1386], ["O", 0.028, 0.3341, 0.7289], ["O", 0.7665, 0.8175, 0.136], ["O", 0.1901, 0.7513, 0.4665], ["O", 0.1185, 0.4617, 0.2531], ["Mg", 0.2931, 0.1444, 0.0381], ["Ge", 0.5521, 0.6805, 0.6203], ["Ge", 0.9003, 0.6539, 0.9815], ["O", 0.5513, 0.361, 0.53], ["Mg", 0.0115, 0.0515, 0.1706], ["O", 0.0336, 0.8578, 0.5819], ["Mg", 0.4269, 0.2658, 0.8283], ["O", 0.0128, 0.2091, 0.2322], ["O", 0.3447, 0.6222, 0.3557], ["O", 0.4461, 0.6252, 0.8759], ["O", 0.1283, 0.1297, 0.9864], ["O", 0.8553, 0.2321, 0.9004], ["Mg", 0.9135, 0.4769, 0.7176], ["Mg", 0.7072, 0.8702, 0.7913], ["O", 0.7243, 0.447, 0.7588], ["Mg", 0.3883, 0.401, 0.5886], ["Mg", 0.3393, 0.2471, 0.2958], ["Mg", 0.8311, 0.0725, 0.7805], ["Mg", 0.5105, 0.5122, 0.9838], ["Mg", 0.9839, 0.5677, 0.2614], ["Mg", 0.3939, 0.3718, 0.1258], ["Mg", 0.1035, 0.1363, 0.4042], ["Mg", 0.3147, 0.845, 0.5387], ["O", 0.3388, 0.9779, 0.6342]]}, "run_times": ["r²SCAN and HSE06 on the channel's crystal in our DFT code (8 atoms): 8 s on 16 vCPUs (Intel Xeon).", "melt, quench and vibrations of the glass with PET-MAD, 6 runs (128 atoms): 1,660 to 3,538 s each on 4 vCPUs (AMD EPYC, Intel Xeon).", "r²SCAN relaxation of the glass in our DFT code, 6 runs (128 atoms): 88 to 801 s each on 16 vCPUs (AMD EPYC, Intel Xeon).", "levels of the glass in our DFT code, once with HSE06 and twice with dielectric-dependent PBE0, 6 runs (128 atoms): 299 to 597 s each on 16 vCPUs (AMD EPYC, Intel Xeon).", "melt and quench of the insulator on the channel with PET-MAD, 10 runs (300 atoms): 1,069 to 2,062 s each on 16 vCPUs (AMD EPYC).", "r²SCAN relaxation of the stack in our DFT code, 10 runs (396 atoms): 227 to 1,207 s each on 16 vCPUs (AMD EPYC, Intel Xeon)."]}